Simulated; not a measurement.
{"formula": "CsBa2SnS4Cl", "space_group": "I4/mcm", "property": "lattice thermal conductivity", "of": {"temperature_K": 600}, "method": {"name": "the phonons' Boltzmann equation with three-phonon, four-phonon and isotope scattering, and wave-like tunnelling between branches, on forces from r²SCAN+rVV10", "program": "The DFT code, phono3py 4.13 and FourPhonon 1.3, with our own scripts for the force constants", "known_error": "In our test of r²SCAN near 300 K on 7 crystals with such strongly damped phonons, it was typically a factor of 1.4 from the measured value, and mostly too low."}, "notes": ["The crystal is taken as perfectly ordered, and any mixing of its elements on one kind of site, as in a solid solution, would usually lower the conductivity, and greatly if their masses differ widely.", "The conductivity is a mean over directions, for the perfect lattice as it is at 0 K, whether or not that survives to this temperature.", "The force constants were fitted to the forces in 66 randomly displaced supercells, with Born charges found by perturbation theory with r²SCAN.", "The strongest bonds set the cubic forces' share, which says little of a loosely held atom.", "The carriers' medians are weighted by the heat that each mode carries, and that of the free path needn't be the product of the other two. These medians follow whichever modes still carry the heat, so more scattering can raise them.", "Branches are counted from the lowest at each wavevector.", "The phonons' mesh has 490 wavevectors, and a listed mode's share of the heat is that of all its equivalent wavevectors together. The modes nearest Γ also stand for the longer waves that the mesh misses, so their shares, and those of the lowest frequencies, depend on the mesh.", "Tunnelling between branches is in the conductivity, and is left out of the shares of the heat and of the medians.", "Wavevectors q are in the reciprocal axes of the conventional cell.", "The values leave out spin–orbit coupling.", "The remaining notes are on the crystal's structure and ground state.", "The gap in r²SCAN+rVV10 is typically 20 to 30% too narrow, by our tests."], "caution": "Some of these results are doubtful; see the notes after them.", "structure": {"cell": {"a": 8.719, "c": 14.182}, "sites": [["Cs", "4a", 0, 0, 0.25], ["Ba", "8h", 0.1607, 0.6607, 0], ["Sn", "4b", 0, 0.5, 0.25], ["S", "16l", 0.1448, 0.6448, 0.3616], ["Cl", "4c", 0, 0, 0]], "relaxed_in": "r²SCAN+rVV10", "starting_structure": "a calculated one from the Open Quantum Materials Database"}, "values": {"conductivity_W_per_m_K": 0.65, "conductivity_by_axis_W_per_m_K": {"a": 0.56, "b": 0.56, "c": 0.83}, "isotopically_pure_conductivity_W_per_m_K": 0.66, "conductivity_in_100_nm_grains_W_per_m_K": 0.58, "conductivity_by_axis_within_one_100_nm_grain_W_per_m_K": {"a": 0.5, "b": 0.5, "c": 0.73}, "frequency_below_which_heat_is_carried_in_100_nm_grains_cm-1": {"50%": 38, "90%": 106}, "percent_of_heat_by_the_lowest_three_branches_in_100_nm_grains": 67, "lattice_thermal_diffusivity_mm2_per_s": 0.48, "isochoric_heat_capacity_MJ_per_m3_K": 1.36, "heat_carriers": {"median_free_path_nm": 9.4, "median_speed_km_per_s": 2.1, "median_lifetime_ps": 4.3, "percent_of_heat_capacity_that_carries_half_the_heat": 0.66}, "frequency_below_which_heat_is_carried_cm-1": {"50%": 35, "90%": 96}, "percent_of_heat_by_frequency_cm-1": {"0 to 20": 24, "20 to 40": 36, "40 to 60": 16, "60 to 80": 8, "80 to 100": 6, "100 to 120": 2, "120 to 140": 2, "140 to 160": 1, "over 160": 5}, "percent_of_heat_by_branch": {"1": 21, "2": 24, "3": 27, "4": 3, "5": 1, "6": 0, "7 to 54": 24}, "modes_that_carry_the_most_heat": [{"branch": 3, "at": "q = (1/7, 0, 1/5)", "equivalent_wavevectors": 8, "frequency_cm-1": 29, "speed_km_per_s": 3.8, "lifetime_ps": 7.8, "percent_of_heat": 4.9}, {"branch": 3, "at": "q = (0, 0, 1/5)", "equivalent_wavevectors": 2, "frequency_cm-1": 20, "speed_km_per_s": 4.2, "lifetime_ps": 25, "percent_of_heat": 4.8}, {"branch": 3, "at": "q = (1/7, 0, 0)", "equivalent_wavevectors": 4, "frequency_cm-1": 19, "speed_km_per_s": 3.4, "lifetime_ps": 12, "percent_of_heat": 3.9}, {"branch": 2, "at": "q = (1/7, 0, 0)", "equivalent_wavevectors": 4, "frequency_cm-1": 13, "speed_km_per_s": 2.4, "lifetime_ps": 23, "percent_of_heat": 3.6}, {"branch": 1, "at": "q = (1/7, 0, 0)", "equivalent_wavevectors": 4, "frequency_cm-1": 12, "speed_km_per_s": 2.1, "lifetime_ps": 24, "percent_of_heat": 2.8}, {"branch": 2, "at": "q = (1/7, 0, 1/5)", "equivalent_wavevectors": 8, "frequency_cm-1": 16, "speed_km_per_s": 2.2, "lifetime_ps": 13, "percent_of_heat": 2.8}, {"branch": 3, "at": "q = (1/7, 1/7, 1/5)", "equivalent_wavevectors": 8, "frequency_cm-1": 35, "speed_km_per_s": 3.6, "lifetime_ps": 5.4, "percent_of_heat": 2.7}, {"branch": 1, "at": "q = (1/7, 0, 1/5)", "equivalent_wavevectors": 8, "frequency_cm-1": 15, "speed_km_per_s": 2.1, "lifetime_ps": 14, "percent_of_heat": 2.6}], "heat_capacity_weighted_anharmonic_linewidth_percent_of_frequency": 7.5, "cubic_forces_at_classical_thermal_displacements_percent_of_harmonic": 29, "four_phonon_percent_of_heat_carrying_phonons_scattering": 14, "tunnelling_percent_of_conductivity": 30}, "ground_state": {"method": "r²SCAN+rVV10", "program": "dft", "energy_above_hull_meV_per_atom": 0, "magnetic_order": "none"}, "notes_on_the_results": {"notes": ["The conductivity would be 14% higher without four-phonon scattering, and unchanged in the relaxation-time approximation.", "Our own correction for the longest sound waves, which phono3py's mesh samples poorly, gives 10% of the conductivity.", "The grains' walls are taken to scatter every phonon. The conductivity in grains includes 0.20 W/(m K) of tunnelling, which was calculated again with the walls' scattering added to the modes' widths. The values by axis within one grain include tunnelling.", "Tunnelling isn't calculated again for the mean values without four-phonon scattering and with one isotope of each element, but is held at 0.20 W/(m K).", "By the fitted force constants, the lowest optical mode at Γ is 47 cm⁻¹, with 40% of its kinetic energy on Ba, 36% on Sn and 16% on S; and the lowest mode of the waves that double the cell, at q = (1/2, 0, 1/2), is 42 cm⁻¹, moving the atoms mostly perpendicular to c, with 34% of its kinetic energy on Cs, 32% on Ba, 17% on Sn and 14% on S. A mode can be low because its atoms are heavy, so these shares needn't show which atom is held most loosely.", "At 600 K its phonons are strongly damped. Heat then also shifts their frequencies, which is left out, and can change the value by a third or more.", "A separate calculation of its harmonic spectrum, by frozen waves, found no imaginary mode at its own wavevectors."]}, "run_times": {"this_property": ["Drawing of randomly displaced supercells: 1 s on 4 vCPUs (AMD EPYC).", "r²SCAN+rVV10 single point, 70 runs: from 7 s (54 atoms, 2 k-points) to 26 s (90 atoms, 4 k-points) on 16 vCPUs (AMD EPYC), summing to 17 min.", "r²SCAN DFPT permittivity and Born charges with their ground state (18 atoms, 3×3×3 k-mesh, further k-points of its own for the field's response): 18 s on 16 vCPUs (AMD EPYC).", "phono3py and FourPhonon, phonon Boltzmann transport with three-phonon scattering and randomly sampled four-phonon processes, after a fit of force constants to given forces (18 atoms, 490 three-phonon q-points): 4.1 min on 16 vCPUs (AMD EPYC).", "Together these used 5.7 vCPU-hours."]}}